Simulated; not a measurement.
{"formula": "Cu2CdGeSe2S2", "space_group": "Fmm2", "property": "point defect", "of": {"defect": "N on S's site"}, "method": {"name": "HSE06 supercell at one k-point, with the atoms held where r²SCAN left them after a search in PBEsol, and corrected for its size", "program": "VASP 6.6.1, with our DFT code for the band gap and the permittivities, and pydefect 0.10.1 for the correction"}, "notes": ["Charges from +1 to −1 were calculated, in a supercell of 48 atoms whose images lie 10.4 Å apart. There, at one mean-value k-point, away from Γ, VASP relaxed eight defect structures with PBEsol, and then, with r²SCAN, the best at each charge that the defect held. A relaxation stops, often at its first step in the second functional, once it is predicted to gain under 4 meV more in the first or 8 meV in the second, and that gain is counted. One that runs out of steps may have up to 50 meV left. The size correction (after Kumagai and Oba) uses a static permittivity of 11.3 to 11.8 by axis, from our DFT code's perturbation theory with r²SCAN. That functional gives this crystal a direct gap of only 0.48 eV, so the permittivity is a rough one, from a coarse k-mesh that avoids the points of high symmetry.", "Only the nearest neighbours are listed, so longer bonds may be left out.", "The remaining notes are on the crystal's structure and ground state.", "r²SCAN puts Cu's and Ag's filled d levels too high, so such a compound's gap is typically 0.6 to 1.1 eV too narrow, and can close."], "caution": "Some of these results are doubtful; see the notes after them.", "values": {"host_band_gap_eV": 1.22, "stable_charges": [0, -1], "transition_levels": [{"charges": "0/-1", "above_valence_band_eV": null, "below_conduction_band_eV": null}]}, "structure": {"cell": {"a": 7.944, "b": 7.976, "c": 10.792}, "sites": [["Cu", "8b", 0.25, 0.25, 0], ["Cd", "4a", 0, 0, 0.228], ["Ge", "4a", 0, 0, 0.7329], ["Se", "8c", 0, 0.2324, 0.8714], ["S", "8d", 0.2248, 0, 0.6024]], "relaxed_in": "r²SCAN", "starting_structure": "a calculated one from the Open Quantum Materials Database"}, "ground_state": {"method": "r²SCAN", "program": "our DFT code", "energy_above_hull_meV_per_atom": 16, "magnetic_order": "none"}, "notes_on_the_results": {"notes": ["VASP then ran HSE06 on two of the defect's structures and on the perfect cell, with the atoms held. Those are the states that were stable in r²SCAN or might become so, and the hybrid hasn't tested any other charge. The valence-band top is the perfect cell's highest level, moved by r²SCAN's step from its k-point to the true top, and the gap of 1.2 eV is HSE06's by our DFT code.", "A carrier that is widely spread in r²SCAN isn't shown to be localised in the hybrid. In so small a cell its exchange with itself and the size correction then make its level too deep, so that isn't settled. In our tests such acceptors came out 0.15 to 0.35 eV deeper than measured.", "As the Fermi level rises through the gap, the defect's charge goes from 0 to −1. (0/−1) isn't settled, and came out 0.16 eV above the valence-band top and 1.06 eV below the conduction-band bottom. No positive state was found to be stable in the gap.", "Counting from the valence-band top, the study from r²SCAN's energies, in the same gap, has (0/−1) shallow, about 0.052 eV from the valence-band top by a hydrogen-like model.", "At a charge of −1, it has 1 Ge at 1.84 Å, 2 Cu at 1.96 Å and 1 Cd at 2.23 Å, where S had 1 Ge at 2.27 Å, 2 Cu at 2.29 Å and 1 Cd at 2.57 Å. At a charge of 0, with one unpaired electron and 56% of the atoms' spin on two Cu and one N, it has 1 Ge at 1.84 Å, 2 Cu at 1.96 Å and 1 Cd at 2.23 Å, where S had 1 Ge at 2.27 Å, 2 Cu at 2.29 Å and 1 Cd at 2.57 Å."], "on_the_method": {"known_error": "Only two deep acceptors' levels were checked, which were 0.06 and 0.13 eV deeper than measured."}}, "run_times": {"this_property": ["Our DFT code, r²SCAN single point (8 atoms, 4×4×4 k-mesh): 10 s on 4 vCPUs (Intel Xeon).", "Our DFT code, HSE06 single point with band energies (8 atoms, 5×5×5 k-mesh, bands at 2 k-points): 1.7 min on 16 vCPUs (Intel Xeon).", "Our DFT code, r²SCAN single point with band energies (8 atoms, 5×5×5 k-mesh, bands at 4 k-points): 13 s on 4 vCPUs (Intel Xeon).", "Our DFT code, r²SCAN DFPT permittivity and Born charges with their ground state (8 atoms, 4×4×4 k-mesh): 14 min on 4 vCPUs (Intel Xeon).", "Our DFT code, r²SCAN DFPT Γ-point phonons with their ground state (8 atoms, 4×4×4 k-mesh): 67 s on 16 vCPUs (Intel Xeon).", "pydefect, finite-size charge corrections, 8 runs: 1 to 3 s each on 4 vCPUs, summing to 17 s.", "Its runs, timed or not, include those on the perfect crystal, and the semilocal search for the defect's structures."]}}